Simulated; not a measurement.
{"formula": "Ag(BF4)Cl", "space_group": "P4/nmm", "property": "refractive index and optical absorption", "method": {"name": "r²SCAN by independent particles, moved to HSE06's gap, without excitons, local fields, phonons or spin–orbit coupling", "program": "dft", "known_error": "We have no test on magnets, and in our tests on 54 other crystals with direct gaps over 1.2 eV, it missed the refractive index measured below the gap by 3% on average."}, "notes": ["The onsets share the error of HSE06's gap. We have no test on such magnets, and in our tests on 44 magnetic insulators of 3d metals HSE06 missed the measured gap by 0.7 eV on average.", "The remaining notes are on the crystal's structure and ground state.", "r²SCAN can choose the wrong magnetic order, or give one to a crystal that really has none."], "caution": "Some of these results are doubtful; see the notes after them.", "structure": {"origin_choice": 2, "cell": {"a": 6.892, "c": 4.738}, "sites": [["Ag", "2c", 0.25, 0.25, 0.1562], ["B", "2a", 0.75, 0.25, 0], ["Cl", "2c", 0.25, 0.25, 0.6578], ["F", "8i", 0.25, 0.5858, 0.1745]], "relaxed_in": "r²SCAN", "starting_structure": "a calculated one, made by putting other elements into a structure from the Materials Project or the Crystallography Open Database and relaxing it with the learned potential PET-OMat"}, "values": {"refractive_index_at_long_wavelengths": 3.05, "electronic_permittivity": 13.2, "refractive_index_at_589_nm": 1.21, "refractive_index_at_589_nm_by_polarisation": {"across c": 1.54, "along c": 0.57}, "birefringence_at_long_wavelengths": 4.182, "birefringence_at_589_nm": 0.969, "abbe_number": null, "onset_of_direct_absorption_at_1_per_μm_eV": 1.53, "onset_above_band_gap_eV": 0.11, "onset_of_direct_absorption_at_10_per_μm_eV": 1.53, "direct_absorption_at_589_nm_per_μm": null, "efficiency_of_an_ideal_solar_cell_0.5_μm_thick_by_direct_absorption_percent": 28.9}, "ground_state": {"method": "r²SCAN", "program": "dft", "energy_above_hull_meV_per_atom": 49, "magnetic_order": "antiferromagnetic"}, "notes_on_the_results": {"notes": ["Every transition is moved up by 1.21 eV, which makes the least direct gap 1.53 eV, as in HSE06. The band gap in HSE06 is 1.42 eV, and without phonons nothing is absorbed between the two.", "The transition across r²SCAN's least direct gap is allowed: its Kane energy 2|p|²/m is 1.80 eV, as a mean over polarisations (0.00 across c and 5.4 along c). Several states lie at each end, and the Kane energy is summed over those at one end.", "Up to 9 eV, the mean ε₂, smoothed by 0.1 eV, has peaks of 85 at 1.6 eV, 0.34 at 3.9 eV, 0.69 at 5.3 eV and 1.3 at 8.6 eV.", "Light of 589 nm lies above the direct gap, so the index there is the real part of a complex one, which we haven't tested and which can change fast with the wavelength. The mean index doesn't rise from 656 nm to 486, where it is 1.45 and 1.12, so it has no Abbe number.", "The mean indices, the absorption, its onsets and the efficiency are from n and k averaged over the three principal polarisations, whose permittivities are the eigenvalues of the complex tensor. The electronic permittivity is the mean of those eigenvalues in the static limit, and so needn't be the mean index squared. At 589 nm the three polarisations have indices of 0.57, 1.53 and 1.54, and coefficients 4πk/λ of 145, 3.9 and 3.9 per μm. Where the polarisations differ much, a real film or powder can be far from their mean, depending on its grains' size and orientation. For the first polarisation, ε₁ is negative, and a flat face would reflect 95% of the light, so the coefficient says how fast light dies away inside the crystal, and not how much of a beam is absorbed. No mean absorption is given at that wavelength, since at least one polarisation both absorbs and has a negative ε₁, with a reflectance of over 90%, so its coefficient is no fair measure of its absorption. Strong transitions at lower photon energies push at least one polarisation's ε₁ near or below zero there. Local fields and those transitions' lifetimes would move and weaken that resonance, so the values at this wavelength are only rough.", "Sunlight (AM1.5G) offers 31.9 mA/cm² above the band gap of 1.42 eV, of which a film 500 nm thick on a mirror, with no reflection at its front, absorbs 27.9 by direct transitions. With only the radiative loss of a perfect absorber with that gap, a film's efficiency would be 28.9%. That is as uncertain as the absorption near the edge.", "At photon energies where a polarisation has a negative ε₁ and an ε₂ under 0.05, it reflects light and hardly absorbs it, so its k counts as zero in the absorption, the onsets and the efficiency.", "The shift exceeds the gap that it corrects, so the strength of the absorption near the edge is uncertain. Where that absorption is strong, the index is uncertain too, even at long wavelengths. In a magnet one shift for all transitions is crude, and those within an ion's own shell, which colour many such crystals, are missing. Local fields, which are strong in a molecule or a molecular ion, would lower the index most along its bonds, and can halve the birefringence.", "The remaining notes are on the crystal's structure and ground state.", "In r²SCAN, a gap as narrow as this crystal's is often half the real one, or less."]}, "run_times": {"this_property": ["HSE06 single point with band energies (28 atoms, 3×3×3 k-mesh, bands at 6 k-points, spin-polarised): 3.5 min on 16 vCPUs (Intel Xeon).", "r²SCAN single point with independent-particle optics (28 atoms, 192 k-points, 48-point k-mesh for the optics, 206 bands, k·p interpolation between the k-points, spin-polarised): 52 s on 16 vCPUs (AMD EPYC).", "r²SCAN single point with independent-particle optics (28 atoms, 192 k-points, 1 k-point for the optics, 33 empty bands, spin-polarised): 51 s on 16 vCPUs (Intel Xeon).", "Together these used 83 vCPU-minutes."]}}